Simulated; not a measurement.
{"what": "Modifying a surface, as before an etch: N replaced by O, on bare NbN(100)", "coverage": "2 exchanges in the cell, which is 2.6 per nm², or 1/4 for each (1×1) cell of the unreconstructed face", "series": "The coverage changes, through 1, 2, 4, 6 and 8 in the cell.", "method": "Plane-wave PAW DFT in our DFT code, with a smooth cutoff centred on 570 eV, a shifted 4×4 mesh, a dipole correction, and Gaussian smearing of 0.2 eV, extrapolated to zero. Slabs and gases were relaxed in r²SCAN+rVV10. RPBE and rev-vdW-DF2 are single points on the r²SCAN+rVV10 structures and lattice, and of those only rev-vdW-DF2 has dispersion. The cell keeps the untreated lattice, so a modified layer can be strained. Energies have no zero-point, thermal or spin–orbit terms, and none is a barrier. Each slab's energy had a search for lower electronic states, spin-polarised ones included. Each gas is the lowest of a few shapes, in each functional's own lowest spin, which needn't be the measured ground state.", "starting_surface": "Nb₃₂N₃₂, over 77.5 Å². The slab was cut from the bulk crystal, with 4 atomic layers. The lowest 2 are held at the bulk's places.", "search": "Basin hopping with short anneals, on the learned potentials PET-MAD-XS and PET-MAD-S (1.6), which have no spin, tried 6,894 structures, with the added atoms on the surface, in its bonds and beneath it. The lowest structures on like materials were also tried here, first on a learned potential. The surface's own atoms could move, but none was added or lost beyond the exchange, which fixes only the net composition. A structure didn't count if a molecule had come off, if two like added atoms had bonded, if one lay among the held atoms, or if it stood over 6 Å above the starting top. DFT calculated 14 of them and relaxed 8, with PET-MAD-S choosing the optimiser's steps. DFT ranked them without spin, apart from the few that had a search for lower states, and then tried 3 of the others again with spin. The lowest in this cell needn't be the real surface's form, nor one that it can reach.", "known_errors": "This surface's values haven't been checked against measurements. On elemental metals, r²SCAN+rVV10 overbound 14 measured adatoms by a mean 12% of their bonds (0.41 eV), and RPBE erred by 5%. Against nine measured enthalpies of reactions among main-group gases, the bare electronic energies were off by a mean 2% (0.16 eV) in r²SCAN+rVV10, 8% in RPBE, 5% in rev-vdW-DF2 and 2% in HSE06. Against four of tungsten's fluorides, which also lack spin–orbit coupling, r²SCAN+rVV10 overbound by a mean 7% (0.9 eV). Removal energies haven't been checked against measurements, and aren't etch rates. They can jump by several eV between coverages, with how well the hole heals. Of about 1,600 whose remaining atoms another calculation also reached, a fifth were over 10% lower with the rest in its lowest known form. RPBE's removal energies can be far below the others'. In one test each on Si, TiN and HfO₂, relaxing the slabs in RPBE at its own volume raised them by 1, 5 and 19% (up to 0.65 eV), which closed under a fifth of that difference. A second search, twice as hard and from another seed, ended over 0.05 eV a cell above or below the first in 3 of 78 plain overlayers, and in 33 of 76 rebuilt layers. Those 33 differed by a median 3% of the mean reaction energy (0.04 eV), and four by over 10%. On the same structures and one k-point, VASP differed from our DFT code by a mean 0.7% in both 173 reaction energies (0.01 eV) and 100 removal energies (0.03 eV). Lower structures can still have been missed. A rebuilt layer's shift of levels depends on the structure that its search ended in, which all the methods share. In 76 such layers a second search moved it by a mean 22% (0.24 eV) in r²SCAN+rVV10, and by up to 2 eV, with a change of sign. It moved 78 plain overlayers' shifts by a mean 4%, and seven of those by 0.05 to 0.5 eV.", "lowest_structure_in_r²SCAN+rVV10": "Back bonds broken in the cell, besides those of the atoms that were exchanged: 1. Added atoms that lie beneath a neighbour: 0.", "reaction_energies_eV (negative is downhill)": [{"reaction": "N(surface) + H₂O(g) + 1/2 H₂(g) → O(surface) + NH₃(g)", "mean_from_the_starting_surface": {"r²SCAN+rVV10": -0.36, "RPBE": -0.42, "rev-vdW-DF2": -0.12}, "methods_on_its_sign": "they agree", "mean_from_1_to_2_in_the_cell": {"r²SCAN+rVV10": -0.44, "RPBE": -0.28, "rev-vdW-DF2": -0.35}}, {"reaction": "N(surface) + 1/2 O₂(g) → O(surface) + 1/2 N₂(g)", "mean_from_the_starting_surface": {"r²SCAN+rVV10": -1.84, "RPBE": -1.98, "rev-vdW-DF2": -1.7}, "methods_on_its_sign": "they agree"}], "taking_off_an_atom": {"about": "The energy to take one atom of the surface into the gas, alone or with ligands from within 5 Å. PET-MAD-S ranked up to 12 unlike atoms that have enough within that reach, mostly with only their own and the nearest others, and DFT relaxed what the easiest of those left behind. That had no further search, so each value is an upper bound on its reaction's energy in this cell. A lone atom was taken from a modified site. Bonds and moves are net changes, since a like atom can drop into the hole. Only these products were tried.", "from_this_surface": [{"leaves_as": "NbO(g)", "its_unpaired_electrons_in_r²SCAN+rVV10": 3, "energy_eV": {"r²SCAN+rVV10": 7.0, "RPBE": 5.66, "rev-vdW-DF2": 7.0}, "methods_on_the_sign": "they agree", "bonds_cut": {"Nb–N": 3, "Nb–O": 1}, "its_ligands": "It had 1 of its 1 ligand already.", "atoms_tried": 8, "largest_move_of_the_rest_Å": 0.28}, {"leaves_as": "NbO₂(g)", "its_unpaired_electrons_in_r²SCAN+rVV10": 1, "energy_eV": {"r²SCAN+rVV10": 8.02, "RPBE": 5.75, "rev-vdW-DF2": 7.53}, "methods_on_the_sign": "they agree", "bonds_cut": {"Nb–N": 5, "Nb–O": 6}, "net_bonds_gained_by_the_rest": {"Nb–N": 1}, "its_ligands": "It had none of its 2 ligands, and took 2 from other atoms.", "atoms_tried": 7, "largest_move_of_the_rest_Å": 0.66}, {"leaves_as": "NO(g)", "its_unpaired_electrons_in_r²SCAN+rVV10": 1, "energy_eV": {"r²SCAN+rVV10": 7.68, "RPBE": 6.33, "rev-vdW-DF2": 7.16}, "methods_on_the_sign": "they agree", "bonds_cut": {"Nb–N": 5, "Nb–O": 1}, "net_bonds_gained_by_the_rest": {"Nb–N": 1}, "its_ligands": "It had none of its 1 ligand, and took 1 from other atoms.", "atoms_tried": 6, "largest_move_of_the_rest_Å": 0.66}], "from_the_starting_surface": [{"leaves_as": "Nb(g)", "its_unpaired_electrons_in_r²SCAN+rVV10": 5, "energy_eV": {"r²SCAN+rVV10": 8.64, "RPBE": 7.92, "rev-vdW-DF2": 9.38}, "methods_on_the_sign": "they agree", "bonds_cut": {"Nb–N": 5}, "atoms_tried": 1, "largest_move_of_the_rest_Å": 0.2}]}, "the_modified_layer": {"about": "All in r²SCAN+rVV10, as means over each group. For the surface's own atoms, two numbers are the values before and after the modification. Bonds are judged by distance. A back bond joins two of the starting surface's atoms, other than H and terminal groups, and counts as broken once it's 25% longer or another atom has gone into it. ICOHP (more negative for a stronger covalent bond, and not a bond energy) and the bond order ICOBI come from our DFT code's own, still provisional projection, and compare only between bonds of the same elements. Bader's charges are left out where their basins are in doubt. Löwdin's depend on the projection, and show only trends.", "added_atoms": [{"atoms": "1 O, bonded to 1 Nb", "height_over_those_Å": 1.69, "Bader_charge_e": -0.95, "Löwdin_charge_e": -0.49, "O–Nb": {"length_Å": 1.714, "ICOHP_eV": -11.88, "ICOBI": 1.97}}, {"atoms": "1 O, bonded to 5 Nb", "height_over_those_Å": 0.35, "Bader_charge_e": -1.39, "Löwdin_charge_e": -0.81, "O–Nb": {"length_Å": 2.324, "range_Å": [2.17, 2.44], "ICOHP_eV": -2.41, "ICOBI": 0.31}}], "lowest_and_highest_added_atom_over_the_starting_top_Å": [-0.23, 2.05], "mean_distance_to_the_nearest_like_added_atom_Å": {"O": 3.06}, "the_surface's_atoms": [{"atoms": "4 Nb, bonded to 1 O of the added atoms", "rise_Å": -0.02, "Bader_charge_e": [1.76, 1.59], "change_of_Löwdin_charge_e": -0.03, "back_bonds_an_atom": {"before": 5.2, "kept": 3.8, "lost_in_the_exchange": 1.5}, "kept_back_bonds": {"to": "N", "length_Å": [2.202, 2.17], "ICOHP_eV": [-3.55, -3.9], "ICOBI": [0.52, 0.572]}}, {"atoms": "1 Nb, bonded to 2 O of the added atoms", "rise_Å": 0.66, "Bader_charge_e": [1.81, 2.37], "change_of_Löwdin_charge_e": 0.35, "back_bonds_an_atom": {"before": 5.0, "kept": 3.0, "broken": 1.0, "lost_in_the_exchange": 1.0}, "kept_back_bonds": {"to": "N", "length_Å": [2.226, 2.146], "ICOHP_eV": [-3.54, -4.15], "ICOBI": [0.526, 0.604]}}], "broken_back_bonds_in_the_cell": 1}, "levels_eV": {"work_function_before_and_after": {"r²SCAN+rVV10": [3.18, 3.85], "RPBE": [3.0, 3.67], "rev-vdW-DF2": [3.56, 4.19]}, "its_change": {"r²SCAN+rVV10": 0.67, "RPBE": 0.67, "rev-vdW-DF2": 0.63}}, "other_structures": {"others_that_r²SCAN+rVV10_relaxed_to_within_0.01_to_0.2_eV_a_cell": 4, "some_with_other_sites_or_bonds (which needn't be the next lowest)": [{"r²SCAN+rVV10_energy_above_this_one_eV_a_cell": 0.27, "added_atoms": "1 O bonded to 1 Nb; 1 O bonded to 5 Nb. Broken bonds of the surface's own: 0."}]}, "structure": {"about": "Relaxed in r²SCAN+rVV10, in Cartesian Å, and without its 32 deepest atoms.", "cell": [[8.805, 0.0, 0.0], [0.0, 8.805, 0.0], [0.0, 0.0, 26.0]], "added": ["O 6.44 6.44 10.81", "O 4.42 6.60 8.53"], "others": ["Nb 6.70 6.55 9.12", "N 8.74 6.62 8.86", "N 6.58 8.69 8.78", "N 2.22 8.75 8.75", "N 8.78 2.20 8.73", "N 4.37 2.23 8.73", "N 2.22 4.39 8.67", "N 6.60 4.40 8.57", "Nb 1.97 6.58 8.47", "Nb 8.77 0.01 8.47", "Nb 4.45 0.15 8.46", "Nb 0.01 4.46 8.46", "Nb 2.14 2.13 8.45", "Nb 4.41 4.30 8.45", "Nb 6.57 2.07 8.45", "Nb 0.02 6.51 6.57", "Nb 6.53 0.03 6.56", "Nb 2.07 0.08 6.48", "N 6.62 6.63 6.47", "Nb 0.09 2.06 6.46", "N 4.32 0.01 6.43", "Nb 4.45 2.36 6.43", "Nb 2.35 4.46 6.43", "N 0.01 4.31 6.43", "N 2.25 6.68 6.41", "Nb 6.49 4.45 6.40", "N 8.68 8.67 6.40", "N 2.28 2.28 6.39", "N 6.68 2.24 6.38", "Nb 4.45 6.46 6.36"]}, "run_times": ["r²SCAN+rVV10 relaxation of the starting surface in our DFT code, with other functionals' single points (64 atoms): 2,398 s on 16 vCPUs (Intel Xeon).", "r²SCAN+rVV10 relaxations of a gas in our DFT code, with other functionals' single points, 9 runs (1 to 4 atoms): 29 to 1,162 s each on 8 vCPUs (AMD EPYC, AMD EPYC 9755, Intel Xeon).", "relaxations with the treatment undone, on the learned potential PET-MAD-S (1.6): 61 s on 32 vCPUs (AMD EPYC 9755).", "r²SCAN+rVV10 relaxations of the surfaces that products leave behind, in our DFT code, with other functionals' single points, 2 runs (61 to 63 atoms): 1,122 to 3,646 s each on 32 vCPUs (AMD EPYC 9755, Intel Xeon 6975P-C).", "basin hopping on the learned potentials PET-MAD-XS and PET-MAD-S (1.6), 2 runs (64 atoms): 525 to 619 s each on 16 vCPUs (AMD EPYC, Intel Xeon).", "r²SCAN+rVV10 relaxations of a coverage's candidates in our DFT code, with other functionals' single points, 2 runs (64 atoms): 1,451 to 3,812 s each on 32 vCPUs (AMD EPYC 9755).", "relaxations with a learned potential, and not DFT (64 atoms): 1 s on one shared H100.", "a look for atoms to remove, on the learned potential PET-MAD-S (1.6): 37 s on 32 vCPUs (AMD EPYC 9755)."]}